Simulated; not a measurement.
{"formula": "Hf", "space_group": "P6_3/mmc", "property": "the bulk modulus, at the volume where the RPA's energy is least", "method": {"name": "the RPA on the bulk modulus, starting from the crystal as relaxed in r²SCAN", "program": "VASP 6.6.1; our DFT code", "by_quantity": ["bulk modulus: RPA"], "in_general": "Exact exchange plus correlation in the random-phase approximation (RPA), on r²SCAN's orbitals, at five volumes, without vibrations. The ground state's own method gives the curve's shape. Against measurements listed by Goldzak et al. (2022) and Levämäki et al. (2014), it missed on average by 2% for seven simple insulators, 4% for ten nonmagnetic transition metals and 7% for five soft metals. r²SCAN missed by 3, 8 and 6%. VASP gives the exchange and correlation energies, or our DFT code for a soft metal, and in a check the other repeats them. Our own scripts choose the cells, combine and extrapolate the runs, and fit the curve.", "caveats": ["VASP freezes the 4f shell of Hf, which can tilt the RPA's energy with the volume. In our tests at two volumes 15% apart, VASP favoured the smaller more than a second program, our DFT code, did, by 25 meV per atom in HfO₂, 11 in KTaO₃ and 15 in WO₃.", "The error allows for that.", "The error is judged from the energies' scatter and their changes with the settings, and from the error of the volume, on which a modulus depends steeply. It leaves out the RPA's own error."]}, "notes": ["VASP freezes the 4f shell of Hf, which can tilt the RPA's energy with the volume. In our tests at two volumes 15% apart, VASP favoured the smaller more than a second program, our DFT code, did, by 25 meV per atom in HfO₂, 11 in KTaO₃ and 15 in WO₃. The error allows for that.", "The error is judged from the energies' scatter and their changes with the settings, and from the error of the volume, on which a modulus depends steeply. It leaves out the RPA's own error. The calculations went as far as 196 k-points."], "values": {"bulk_modulus_by_the_RPA_in_GPa": 113}, "structure": {"cell": {"a": 3.198, "c": 5.047}, "sites": [["Hf", "2c", "1/3", "2/3", 0.25]], "relaxed_in": "r²SCAN", "starting_structure": "a measured one from the Crystallography Open Database"}, "notes_on_the_results": {"notes": ["VASP calculated the energy by the RPA, with exact exchange, on r²SCAN's orbitals, at 18.30, 20.23, 22.36, 24.71 and 27.30 Å³ per atom. The cell's shape changes as it does under a slight pressure in r²SCAN.", "Bulk modulus by the RPA: 113 ± 11 GPa, at zero pressure and without vibrations. That is at 22.07 Å³ per atom, where its energy is least.", "From the same cells r²SCAN gives 110 GPa, at its own 22.36 Å³ per atom, and 115 at the RPA's volume. The two methods' own moduli differ by no more than the error, so this doesn't settle which is the larger.", "At those volumes the RPA's energy lies 294, 72, 0, 91 and 325 meV per atom above the lowest of them, and r²SCAN's figures are 335, 80, 0, 74 and 283.", "r²SCAN's curve is scaled and tilted to fit the RPA's energies, which scatter about it by 7.8 meV per atom. The symmetry is kept, so nothing here tests whether the crystal is stable."], "on_the_method": {"uncertainty_of_the_calculation": {"bulk modulus": "11 GPa"}}}, "run_times": {"this_calculation": ["Our DFT code, r²SCAN relaxation in a fixed cell, 7 runs (2 atoms, 5,733 k-points, 1 step): 11 to 21 s each on 4 vCPUs, summing to 1.9 min."]}}